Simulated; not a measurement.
{"formula": "Sc2MgZrN", "space_group": "P4/mmm", "property": "Bader charges", "method": {"name": "r²SCAN, with Bader's analysis of the density", "program": "our DFT code", "known_error": "In our tests on over 100 crystals, our DFT code's and VASP's mean charges of an element differed by 0.01 e in the median, and by about 0.3 e at most, in perchlorates, where our DFT code's match a calculation with all the electrons."}, "notes": ["A Bader charge is not an oxidation state: in a salt it's usually smaller, and in an alloy it also counts how the atoms share the space.", "Our own script averages the atoms' charges, and gives any maximum of the density on a bond between two like atoms of a non-metal or metalloid to those atoms.", "Electrons between the atoms, as in an electride, count as an atom's unless the density has a maximum there."], "structure": {"cell": {"a": 4.488, "c": 4.538}, "sites": [["Sc", "2e", 0, 0.5, 0.5], ["Mg", "1a", 0, 0, 0], ["Zr", "1c", 0.5, 0.5, 0], ["N", "1d", 0.5, 0.5, 0.5]], "relaxed_in": "r²SCAN", "starting_structure": "a calculated one from the Alexandria database"}, "values": {"mean_charges_e": {"Sc": 1.18, "Mg": 0.82, "Zr": -1.05, "N": -2.14}, "mean_basin_volumes_Å3": {"Sc": 14.4, "Mg": 11.9, "Zr": 35.8, "N": 14.9}}, "ground_state": {"method": "r²SCAN", "program": "our DFT code", "energy_above_hull_meV_per_atom": 28, "magnetic_order": "none"}, "run_times": {"this_property": ["Our DFT code, r²SCAN single point with Bader charges (5 atoms, 972 k-points): 17 s on 4 vCPUs (AMD EPYC)."]}}